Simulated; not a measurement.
{"formula": "AlO(OH)", "space_group": "Pnma", "property": "relaxed structure and ground state", "method": {"name": "RPBE", "program": "dft", "in_general": "The crystal is relaxed with density functional theory in a plane-wave PAW code, using RPBE, a GGA functional, with spin. DFT starts from a learned potential's guess (PET-MAD or PET-OMat) where that lies near the starting structure, and from the starting structure too where the guess goes far. A few collinear magnetic orders are tried wherever a moment survives, and the relaxation keeps the starting symmetry unless such an order lowers it. All this is at 0 K, for perfectly ordered crystals, without zero-point energy, spin–orbit coupling, a Hubbard U or long-range dispersion forces."}, "structure": {"cell": {"a": 9.613, "b": 2.896, "c": 4.508}, "sites": [["Al", "4c", 0.1457, 0.25, 0.0484], ["O", "4c", 0.3017, 0.25, 0.7907], ["O", "4c", 0.445, 0.25, 0.3083], ["H", "4c", 0.4116, 0.25, 0.0988]], "relaxed_in": "RPBE", "starting_structure": "a measured one from the Crystallography Open Database", "before_relaxation": {"space_group": "Pnma", "cell": {"a": 9.425, "b": 2.845, "c": 4.401}, "sites": [["Al", "4c", 0.1446, 0.25, 0.0448], ["O", "4c", 0.3012, 0.25, 0.7877], ["O", "4c", 0.4465, 0.25, 0.303], ["H", "4c", 0.4124, 0.25, 0.0905]]}}, "values": {"volume_Å3_per_atom": 7.84, "density_g_per_cm3": 3.17, "formation_energy_eV_per_atom": -2.089, "band_gap_eV": 5.3, "least_direct_gap_eV": 5.3, "magnetic_order": "none"}, "measured": ["Measured at an unlisted temperature: a = 9.425 Å, b = 2.845 Å and c = 4.401 Å (Hill, Physics and Chemistry of Minerals, 1979; COD 9005758). The relaxed volume is 6.3% larger. In the measured cell, the relaxed fractional coordinates put every atom within 0.04 Å of its measured place."], "notes_on_the_results": {"notes": ["Relaxed AlO(OH): space group Pnma, 16 atoms in the primitive cell, 7.84 Å³ per atom, 3.17 g/cm³", "Neighbours: Al has 6 O at 1.88 to 2.03 Å [AlO₆ octahedron, angles 76 to 101°]. O1 has 1 H at 1.74 Å on another atom and 3 Al (2 at 1.88 and 1 at 1.90 Å). O2 has 1 H at 1.00 Å and 3 Al (2 at 2.01 and 1 at 2.03 Å). H has 1 O at 1.00 Å, and faces 1 O at 1.74 Å (O–H···O 162°). The shortest Al–Al distance is 2.90 Å.", "Formation energy: −2.089 eV per atom, from fcc Al (space group Fm-3m), O₂ molecules and H₂ molecules.", "Magnetism: no moments survive from a start with parallel spins.", "Band gap (RPBE): 5.30 eV, direct, at Γ."]}, "run_times": {"this_calculation": ["RPBE single point, 2 runs (16 atoms): 5 s (80 k-points, spin-polarised) and 6 s (300 k-points) on 4 vCPUs (AMD EPYC).", "RPBE relaxation (16 atoms, 80 k-points, 9 steps): 6 s on 4 vCPUs (AMD EPYC).", "RPBE single point with band energies, 2 runs (16 atoms, 72 k-points): 3 s (bands at 4 k-points) and 7 s (bands at 118 k-points) on 4 vCPUs (AMD EPYC).", "Together these used 1.8 vCPU-minutes."]}}